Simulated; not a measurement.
{"formula": "La4PdPTe2", "space_group": "P2/m", "property": "Bader charges", "method": {"name": "r²SCAN+rVV10, with Bader's analysis of the density", "program": "our DFT code", "known_error": "In our tests on over 100 crystals, our DFT code's and VASP's mean charges of an element differed by 0.01 e in the median, and by about 0.3 e at most, in perchlorates, where our DFT code's match a calculation with all the electrons."}, "notes": ["A Bader charge is not an oxidation state: in a salt it's usually smaller, and in an alloy it also counts how the atoms share the space.", "Our own script averages the atoms' charges, and gives any maximum of the density on a bond between two like atoms of a non-metal or metalloid to those atoms.", "Electrons between the atoms, as in an electride, count as an atom's unless the density has a maximum there.", "The values leave out spin–orbit coupling."], "structure": {"cell": {"a": 7.658, "b": 4.345, "c": 7.791, "beta": 108.6}, "sites": [["La", "2m", 0.2655, 0, 0.779], ["La", "2n", 0.2432, 0.5, 0.2208], ["Pd", "1a", 0, 0, 0], ["P", "1e", 0.5, 0.5, 0], ["Te", "1f", 0, 0.5, 0.5], ["Te", "1g", 0.5, 0, 0.5]], "relaxed_in": "r²SCAN+rVV10", "starting_structure": "a calculated one from the Alexandria database"}, "values": {"mean_charges_e": {"La": 1.55, "Pd": -1.65, "P": -1.87, "Te": -1.34}, "mean_basin_volumes_Å3": {"La": 23.8, "Pd": 34.1, "P": 33.1, "Te": 41.7}}, "ground_state": {"method": "r²SCAN+rVV10", "program": "our DFT code", "energy_above_hull_meV_per_atom": 74, "magnetic_order": "none"}, "run_times": {"this_property": ["Our DFT code, r²SCAN+rVV10 single point with Bader charges (8 atoms, 384 k-points): 20 s on 16 vCPUs (AMD EPYC)."]}}